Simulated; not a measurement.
{"formula": "Hf7ZrO16", "space_group": "I-4m2", "property": "refractive index and optical absorption", "method": {"name": "r²SCAN by independent particles, moved to HSE06's gap, without excitons, local fields, phonons or spin–orbit coupling", "program": "dft", "known_error": "In our tests on 54 crystals with direct gaps over 1.2 eV, it missed the refractive index measured below the gap by 3% on average, while Abbe numbers were about a quarter too high, and absorption near the edge was often only half the measured."}, "notes": ["The onsets share the error of HSE06's gap. In our tests on 19 crystals other than halides to which it gave over 6 eV, HSE06 missed the measured gap, mostly an edge of absorption, by 0.65 eV on average, and was usually too narrow.", "The remaining notes are on the crystal's structure and ground state.", "The gap in r²SCAN is typically 20 to 30% too narrow, by our tests."], "values": {"refractive_index_at_long_wavelengths": 2.11, "electronic_permittivity": 4.45, "refractive_index_at_589_nm": 2.14, "refractive_index_at_589_nm_by_polarisation": {"across c": 2.17, "along c": 2.08}, "birefringence_at_long_wavelengths": 0.089, "birefringence_at_589_nm": 0.095, "abbe_number": 49, "onset_of_direct_absorption_at_1_per_μm_eV": 6.3, "onset_above_band_gap_eV": 0.08, "onset_of_direct_absorption_at_10_per_μm_eV": 6.5, "direct_absorption_at_589_nm_per_μm": 0, "efficiency_of_an_ideal_solar_cell_0.5_μm_thick_by_direct_absorption_percent": 0.0}, "structure": {"cell": {"a": 7.16, "c": 10.412}, "sites": [["Hf", "2a", 0, 0, 0], ["Hf", "4f", 0, 0.5, 0.0005], ["Hf", "8h", 0.2501, 0.7501, 0.25], ["Zr", "2b", 0, 0, 0.5], ["O", "8i", 0.2484, 0, 0.152], ["O", "8i", 0.2504, 0, 0.9021], ["O", "8i", 0.2503, 0, 0.6521], ["O", "8i", 0.2515, 0, 0.4013]], "relaxed_in": "r²SCAN", "starting_structure": "an ordered model of a disordered alloy, made by putting other elements into a structure from the Materials Project or the Crystallography Open Database and relaxing it with the learned potential PET-OMat"}, "ground_state": {"method": "r²SCAN", "program": "dft", "energy_above_hull_meV_per_atom": 45, "magnetic_order": "none"}, "notes_on_the_results": {"notes": ["Every transition is moved up by 1.13 eV, which makes the least direct gap 6.30 eV, as in HSE06. The band gap in HSE06 is 6.23 eV, and without phonons nothing is absorbed between the two.", "The transition across r²SCAN's least direct gap, at Γ, is allowed: its Kane energy 2|p|²/m is 2.20 eV, as a mean over polarisations (3.3 across c and 0.00 along c). Several states lie at each end, and the Kane energy is summed over those at one end.", "Some polarisation reaches 1 per μm at 6.30 eV, and at 6.48 eV all of them do, a spread of 0.18 eV. By axis, it is first reached at 6.30 eV across c and 6.48 eV along c.", "Up to 13 eV, the mean ε₂, smoothed, has peaks of 6.0 at 8.0 eV and 9.2 at 10.1 eV."]}, "run_times": {"this_property": ["HSE06 single point with band energies (24 atoms, 3×3×3 k-mesh, bands at 7 k-points): 61 s on 16 vCPUs (AMD EPYC).", "r²SCAN single point with independent-particle optics, 2 runs (24 atoms, 75 k-points): 59 s (1 k-point for the optics, 82 empty bands) and 9.7 min (103 empty bands) on 4 vCPUs.", "Together these used 59 vCPU-minutes."]}}